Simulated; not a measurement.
{"formula": "MoRhPt4", "space_group": "C2/m", "property": "orbital make-up of the electronic states", "method": {"name": "r²SCAN, with Löwdin's projections of the states", "program": "our DFT code", "known_error": "In our tests on 61 crystals, our DFT code and VASP agreed within 0.05 eV on a centre and 1 point on a share nine times in ten, but another choice of orbitals often changes a share by 10 to 60% of itself, and typically moves a centre by 0.1 eV, or by 0.3 for an early metal's d and 0.7 for a metal's p."}, "notes": ["Our DFT code projects the states on free atoms' orbitals, made orthogonal by Löwdin's method, and our own script averages over energy, so counts and shares are approximate.", "A shell's centre is the mean energy of the middle 80% of its filled states, over all its element's atoms, and its marks are the means around their 10% and 90% points. Its count includes its share of the bonds, so a formally empty shell has one too.", "Energies are from the Fermi level, and states are counted down to −12 eV, or −17 for Mo 4d. A shell may have gaps between its marks, so its centre is a mean and needn't be a level. Weight in a distant band can pull a mark far out, and the centre too.", "Densities of states are of both spins, and are converged to about 5%, except beside narrow peaks and in dips. Those at the Fermi level are averaged over about 0.1 eV, so beside a steep edge they take in its tail.", "The rest of the states lies in shells that aren't named, such as most elements' outer s, or in no orbital, as between the atoms. Most metals' empty p shells aren't projected on, so their neighbours' counts and shares take in part of that weight.", "These states are calculated without spin–orbit coupling, which would split Pt 5d."], "structure": {"cell": {"a": 4.786, "b": 8.315, "c": 4.792, "beta": 109.93}, "sites": [["Mo", "2a", 0, 0, 0], ["Rh", "2d", 0, 0.5, 0.5], ["Pt", "4g", 0, 0.3356, 0], ["Pt", "4h", 0, 0.1626, 0.5]], "relaxed_in": "r²SCAN", "starting_structure": "a calculated one from the Alexandria database"}, "values": {"filled_shells": {"Mo 4d": {"electrons_per_atom": 5.1, "centre_eV": -3.32, "lower_mark_eV": -6.5, "upper_mark_eV": -0.5}, "Rh 4d": {"electrons_per_atom": 8.2, "centre_eV": -2.89, "lower_mark_eV": -5.9, "upper_mark_eV": -0.5}, "Pt 5d": {"electrons_per_atom": 8.9, "centre_eV": -3.91, "lower_mark_eV": -6.4, "upper_mark_eV": -1.2}}, "states_at_the_fermi_level_per_eV_per_atom": 1.2, "mean_states_per_eV_per_atom_in_ranges_from_the_fermi_level": {"−1.5 to 0 eV": 0.93, "−0.3 to 0 eV": 1.07, "0 to 0.3 eV": 1.17, "0 to 1.5 eV": 0.92}, "shares_at_the_fermi_level_percent": {"Pt 5d": 44, "Rh 4d": 28, "Mo 4d": 21, "the rest": 6}, "states_at_the_fermi_level_per_eV_per_atom_of_its_element": {"Mo 4d": 1.54, "Rh 4d": 2.03, "Pt 5d": 0.8}}, "ground_state": {"method": "r²SCAN", "program": "our DFT code", "energy_above_hull_meV_per_atom": 43, "magnetic_order": "none"}, "notes_on_the_results": {"notes": ["Within 1.5 eV of the Fermi level the density of states, per eV and atom and averaged over about 0.1 eV, is highest (1.22) at +0.05 eV. Within 1.5 eV of the Fermi level it is lowest (0.63) at +0.75 eV."]}, "run_times": {"this_property": ["Our DFT code, r²SCAN single point with density of states (6 atoms, 648 k-points, 4,335-point k-mesh for the density of states): 32 s on 16 vCPUs (AMD EPYC)."]}}